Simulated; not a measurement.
{"formula": "ZnTa2O6", "space_group": "Pbcn", "property": "infrared spectrum", "method": {"name": "r²SCAN, from the harmonic vibrations at Γ and the Born charges", "program": "dft", "known_error": "In our tests of r²SCAN on 200 measured infrared and Raman lines of 41 crystals, half of the frequencies were within 1.6% and nine in ten within 7%, soft ones worst, but no intensity was compared with a measurement."}, "notes": ["By symmetry, the optical modes are 12Ag + 15B1g + 12B2g + 15B3g, seen in Raman spectra alone; 14B1u + 11B2u + 14B3u, seen in infrared spectra alone; and 12Au, seen in neither.", "The lines are at their harmonic, transverse frequencies. Stability away from Γ wasn't calculated. Only some are described one by one, mostly the strongest. Intensities are areas, averaged over directions and for a mole of the formula as it's written. A relative one has the largest as 100, and is null where symmetry forbids the line. Brackets give the direction of the field that is absorbed. Only the main shares of the kinetic energy are given. A line with no motion named may still stretch bonds.", "The values leave out spin–orbit coupling.", "The remaining notes are on the crystal's structure and ground state.", "In a wide-gap oxide of Ti, V, Nb, Ta, Mo or W, the gap in r²SCAN is typically 0 to 15% below the measured edge of absorption, by our tests."], "values": {"infrared_active_lines": 39, "strongest_line_cm-1": 256, "its_intensity_km_per_mol": 1964, "total_intensity_km_per_mol": 13162, "highest_polar_longitudinal_frequency_cm-1": 890, "lines": [{"frequency_cm-1": 32, "symmetry": "B3g", "relative_intensity": null, "raman_active": true, "kinetic_energy": "Ta 92%"}, {"frequency_cm-1": 174, "symmetry": "B3u (∥ a)", "relative_intensity": 56, "raman_active": false, "kinetic_energy": "O 60%, Zn 28%"}, {"frequency_cm-1": 226, "symmetry": "B1u (∥ c)", "relative_intensity": 36, "raman_active": false, "kinetic_energy": "O 54%, Zn 23%, Ta 23%"}, {"frequency_cm-1": 253, "symmetry": "B1u (∥ c)", "relative_intensity": 31, "raman_active": false, "kinetic_energy": "O 57%, Ta 30%"}, {"frequency_cm-1": 256, "symmetry": "B2u (∥ b)", "relative_intensity": 100, "raman_active": false, "kinetic_energy": "O 81%, Ta 19%"}, {"frequency_cm-1": 357, "symmetry": "B1u (∥ c)", "relative_intensity": 41, "raman_active": false, "kinetic_energy": "O 94%"}, {"frequency_cm-1": 450, "symmetry": "B2u (∥ b)", "relative_intensity": 41, "raman_active": false, "kinetic_energy": "O 98%"}, {"frequency_cm-1": 505, "symmetry": "B3u (∥ a)", "relative_intensity": 79, "raman_active": false, "kinetic_energy": "O 98%", "motion": "stretches Ta–O"}, {"frequency_cm-1": 587, "symmetry": "B1u (∥ c)", "relative_intensity": 39, "raman_active": false, "kinetic_energy": "O 97%", "motion": "stretches Ta–O"}, {"frequency_cm-1": 890, "symmetry": "B2u (∥ b)", "relative_intensity": 0, "raman_active": false, "kinetic_energy": "O 99%", "motion": "stretches Ta–O"}], "all_absorbing_lines_cm-1": [46, 49, 76, 86, 144, 149, 150, 161, 174, 174, 186, 192, 214, 226, 253, 256, 260, 282, 282, 346, 352, 357, 373, 375, 399, 439, 450, 463, 472, 505, 529, 531, 572, 587, 602, 621, 633, 777, 890], "their_relative_intensities": [1, 0, 4, 5, 18, 23, 6, 1, 56, 1, 0, 14, 10, 36, 31, 100, 0, 6, 4, 8, 6, 41, 6, 2, 12, 0, 41, 0, 20, 79, 28, 27, 29, 39, 5, 5, 0, 5, 0]}, "structure": {"cell": {"a": 4.707, "b": 17.119, "c": 5.059}, "sites": [["Zn", "4c", 0, 0.1022, 0.25], ["Ta", "4c", 0, 0.444, 0.25], ["Ta", "4c", 0, 0.7802, 0.25], ["O", "8d", 0.2188, 0.4646, 0.5719], ["O", "8d", 0.2299, 0.1286, 0.5987], ["O", "8d", 0.239, 0.2106, 0.0738]], "relaxed_in": "r²SCAN", "starting_structure": "a measured one from the Crystallography Open Database"}, "ground_state": {"method": "r²SCAN", "program": "dft", "energy_above_hull_meV_per_atom": 0, "magnetic_order": "none"}, "notes_on_the_results": {"notes": ["The Born charges, as means over directions and each element's atoms, are 2.66 for Zn, 7.03 for Ta and −2.78 for O."]}, "run_times": {"this_property": ["r²SCAN DFPT Γ-point phonons, permittivity and Born charges with their ground state (36 atoms, 24 k-points, 96-point k-mesh for the field's response in a reduced basis): 28 min on 16 vCPUs (AMD EPYC)."]}}